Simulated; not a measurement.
{"formula": "In0.378Ga0.622As", "space_group": "F-43m", "property": "random alloy", "of": {"alloy": "In1-xGaxAs", "x": 0.622}, "method": {"name": "r²SCAN+rVV10 on a special quasirandom cell of 90 atoms, at 0 K and without the entropy of mixing; the gap is HSE06's without spin–orbit coupling, self-consistent on one k-point, plus what a dense mesh adds in the end members, and with degenerate band edges averaged", "program": "The DFT code, and icet 4.0 for the arrangement", "known_error": "In our tests on 14 alloys of tetrahedral semiconductors, the gap (with spin–orbit coupling, where that was calculated) was on average 0.2 eV narrower than the measured one (mostly at low temperature); outside the nitrides the bowing was on average 0.1 eV off, and usually too small; and six alloys' interaction parameters lay on average 0.03 eV from those fitted to phase diagrams, usually above."}, "notes": ["The gap with spin–orbit coupling is HSE06's, less the 0.10 eV that the coupling takes from the end members' gaps in r²SCAN+rVV10, in proportion.", "The distances are means over each shared site's 4 nearest atoms.", "The formation energy is relative to fcc In, α-Ga and grey As.", "Our list of phases has no other structure of this formula, so none was compared."], "values": {"band_gap_eV": 0.93, "band_gap_with_spin_orbit_eV": 0.83, "gap_type": "direct", "valence_top_at": "Γ", "conduction_bottom_at": "Γ", "bowing_at_this_x_eV": 0.58, "end_members_gaps_in_this_structure_eV": {"InAs": 0.43, "GaAs": 1.45}, "mixing_energy_meV_per_atom": 17.7, "interaction_parameter_eV_per_shared_site": 0.15, "formation_energy_eV_per_atom": -0.393, "density_g_per_cm3": 5.48, "volume_Å3_per_atom": 24.51, "volume_above_vegards_law_percent": -0.1, "mean_nearest_neighbour_distances_Å": {"In–As": 2.61, "Ga–As": 2.46}}, "structure": {"cell": {"a": 5.81}, "sites": [[{"In": 0.378, "Ga": 0.622}, "4a", 0, 0, 0], ["As", "4c", 0.25, 0.25, 0.25]], "relaxed_in": "r²SCAN+rVV10", "starting_structure": "one between the relaxed InAs and GaAs, both begun in the structure of InAs, which is a measured one from the Crystallography Open Database"}, "ground_state": {"method": "r²SCAN+rVV10", "program": "dft", "energy_above_hull_meV_per_atom": 18}, "notes_on_the_results": {"notes": ["The structure is the supercell's average, in InAs's symmetry, and the atoms lie up to 0.22 Å from its sites. A learned potential took the relaxation's first steps, and DFT finished it."]}, "run_times": {"this_property": ["The learned potential PET-MAD, first guess at the structure, which DFT may not use, 2 runs (2 atoms): 10 to 12 s each on 4 vCPUs.", "r²SCAN+rVV10 single point, 8 runs (2 atoms): from 2 s (6×6×6 k-mesh, light settings) to 12 s (6×6×6 k-mesh, spin-polarised) on 4 vCPUs, summing to 37 s.", "r²SCAN+rVV10 relaxation, 2 runs (2 atoms, 4 steps): 4 s (7×7×7 k-mesh) and 22 s (12×12×12 k-mesh) on 4 vCPUs.", "r²SCAN+rVV10 relaxation (90 atoms, 2×2×2 k-mesh, 4 steps): 23 min on 16 vCPUs (AMD EPYC).", "r²SCAN+rVV10 single point with band energies, 7 runs (2 atoms): from 1 s (6×6×6 k-mesh, bands at 2 k-points) to 5 s (7×7×7 k-mesh, bands at 8 k-points) on 4 vCPUs, summing to 20 s.", "r²SCAN+rVV10 single point with band energies (90 atoms, 1 k-point, bands at 5 k-points): 10 min on 16 vCPUs (AMD EPYC).", "The learned potential PET-MAD, relaxations of the shaken end members, with the choice of their supercell (90 atoms): 44 s on 4 vCPUs (AMD EPYC).", "HSE06 single point with band energies, 4 runs (2 atoms, bands at 4 k-points): from 11 s to 23 s (both of those: 7×7×7 k-mesh) on 16 vCPUs (AMD EPYC), summing to 71 s.", "icet and the learned potential PET-MAD, search for a special quasirandom structure, and its relaxation to start DFT from (90 atoms): 28 s on 4 vCPUs (Intel Xeon).", "r²SCAN+rVV10+SOC single point with band energies, 2 runs (2 atoms, 45 k-points, bands at 4 k-points): 6 s each on 4 vCPUs (AMD EPYC).", "HSE06 single point with unfolded bands (90 atoms, 1 k-point, bands at 2 k-points): 12 min on 32 vCPUs (AMD EPYC).", "Together these used 16 vCPU-hours.", "Its runs, timed or not, include those on its pure end members."]}}